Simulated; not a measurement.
{"formula": "Ba4(HF2)(PF6)3F4", "space_group": "P-1", "property": "band gap", "method": {"name": "HSE06, without phonons or spin–orbit coupling, but for the values that name the coupling", "program": "dft"}, "values": {"band_gap_eV": 8.54, "gap_type": "direct", "valence_top_at": "Γ", "conduction_bottom_at": "Γ", "least_direct_gap_eV": 8.54, "band_gap_with_spin_orbit_eV": 8.53}, "structure": {"cell": {"a": 4.713, "b": 9.039, "c": 11.57, "alpha": 67.67, "beta": 85.57, "gamma": 78.45}, "sites": [["Ba", "2i", 0.25, 0.1978, 0.2048], ["Ba", "2i", 0.4036, 0.4376, 0.7473], ["P", "1a", 0, 0, 0], ["P", "2i", 0.1606, 0.2193, 0.561], ["H", "1e", 0.5, 0.5, 0], ["F", "2i", 0.0176, 0.7202, 0.3336], ["F", "2i", 0.0414, 0.0515, 0.6186], ["F", "2i", 0.1116, 0.6973, 0.5313], ["F", "2i", 0.1211, 0.1685, 0.9561], ["F", "2i", 0.1368, 0.4776, 0.2216], ["F", "2i", 0.1985, 0.949, 0.8962], ["F", "2i", 0.261, 0.9124, 0.1007], ["F", "2i", 0.2887, 0.7145, 0.7677], ["F", "2i", 0.2865, 0.388, 0.5072], ["F", "2i", 0.343, 0.1616, 0.4578], ["F", "2i", 0.4093, 0.3999, 0.9863], ["F", "2i", 0.4352, 0.1379, 0.6569]], "relaxed_in": "r²SCAN", "starting_structure": "a calculated one from the Materials Project"}, "ground_state": {"method": "r²SCAN", "program": "dft", "energy_above_hull_meV_per_atom": 8, "band_gap_eV": 7.26, "magnetic_order": "none"}, "notes_on_the_results": {"notes": ["The gap with spin–orbit coupling is HSE06's, less the 0.01 eV that the coupling takes from the gap in r²SCAN on this structure."], "on_the_method": {"known_error": "In our tests on 19 halides to which it gave over 6 eV, HSE06 was 2 eV narrower than the measured gap on average."}}, "run_times": {"this_property": ["HSE06 single point with band energies (32 atoms, 16 k-points, bands at 4 k-points): 37 s on 16 vCPUs (AMD EPYC).", "r²SCAN+SOC single point with band energies (32 atoms, 30 k-points, with a search for the band edges over many further k-points): 37 s on 16 vCPUs (AMD EPYC).", "Together these used 20 vCPU-minutes.", "Of these, the runs added for a study of the band edges with spin–orbit coupling (methods run: r²SCAN+SOC) used 9.9 vCPU-minutes.", "A calculation may also rest on runs that weren't added for it."]}}